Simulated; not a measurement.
{"formula": "MoPt3", "space_group": "I4/mmm", "property": "magnetic ground state among collinear orders", "method": {"name": "r²SCAN", "program": "dft", "known_error": "On metals with no moment on V to Ni or in an f shell in our tests, it told rightly whether a magnet has a net moment or is an antiferromagnet in 4 of 7, gave moments to 7 of 18 that have no magnetic order, and made weak magnets' moments several times too large. Its competing phases and elements may have used any of our builds. Put on one zero, their energies agreed within 0.13 meV per atom in nine of ten, but about one magnetic run in fifty ended in another state."}, "notes": ["The moments are spins alone, and a site's is that within a sphere whose radius is about 0.4 of its atom's shortest bond.", "The values with spin–orbit coupling rest on a further run, with no atom moved and the spins started along c. All the others leave it out.", "The polarisation is averaged over about 0.1 eV."], "caution": "Some of these results are doubtful; see the notes after them.", "values": {"magnetic_order": "ferromagnetic", "kind_of_order_is_decided_in_this_method": true, "net_moment_μB_per_formula_unit": 0.5, "magnetisation_T": 0.096, "site_moments_μB": {"Mo": 0.43}, "spin_polarisation_at_fermi_level_percent": 1, "with_spin_orbit": {"sizes_of_spin_moments_μB": {"Mo": 0.42}, "net_spin_moment_μB_per_formula_unit": 0.49}, "without_it_on_the_same_k_points": {"sizes_of_spin_moments_μB": {"Mo": 0.43}, "net_spin_moment_μB_per_formula_unit": 0.5}, "list_of_orders": [{"order": "parallel spins", "energy_meV_per_magnetic_atom": 0}, {"order": "no moments", "energy_meV_per_magnetic_atom": 5.3}]}, "structure": {"cell": {"a": 3.891, "c": 8.02}, "sites": [["Mo", "2a", 0, 0, 0], ["Pt", "2b", 0, 0, 0.5], ["Pt", "4d", 0, 0.5, 0.25]], "relaxed_in": "r²SCAN", "starting_structure": "a calculated one from the Alexandria database"}, "ground_state": {"method": "r²SCAN", "program": "dft", "energy_above_hull_meV_per_atom": 34}, "notes_on_the_results": {"notes": ["By their coarse meshes of k-points, the list's energies can be several meV off.", "Another structure of this formula, one built by analogy with a form of MoNi₃, in space group Pmmn, lies 16 meV per atom below the crystal.", "DFT often gives a metal weak moments that the real one lacks, so this one's may not be real.", "This is the lowest state found from five collinear starts. The list's distances and energies, per Mo, are from rougher runs with fewer k-points, on the structure relaxed from parallel spins. With the two compared states relaxed and with the full k-points, the best other state lies 6.1 meV per Mo higher."]}}